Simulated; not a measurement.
{"formula": "CuMnO2", "space_group": "C2/m", "property": "core-level shift in X-ray photoemission", "of": {"line": "Cu 2p", "reference": "copper, in space group 225"}, "method": {"name": "r²SCAN without a U or spin–orbit coupling, with a core electron taken out of one atom in a supercell of 64 atoms, and the valence electrons relaxed (ΔSCF). Our own script subtracts the reference crystal's result", "program": "VASP 6.6.1, with our DFT code and pydefect 0.10.1 for a charged supercell's images", "known_error": "Our only tests on magnets were ten lines of Fe, Co, Ni, NiO, Co₃Sn₂S₂, CuBi₂O₄ and VN (to which r²SCAN gives moments), of which divalent Cu's lay 1.5 eV below the measured one, and the others from 0.7 below to 0.4 above, while in ionic oxides without moments most lines were about 1 eV too high."}, "notes": ["The hole leaves the supercell charged. The screening part includes a correction of +0.25 eV for its periodic images, with the electrons' permittivity of 6.8 to 11.4 that our DFT code gives in PBEsol+U.", "Counted from the valence band's top, as the known error's measurements of such crystals are too, a shift tells as much of that top as of the atom's charge. Counted from the Fermi level, as most spectra are, the line would lie higher by up to that top's real distance from the conduction band. The top is r²SCAN's, whose error differs between kinds of state, so a small shift between two crystals with unlike tops may be the functional's.", "A positive shift is a higher binding energy than the reference's. The initial-state part is from the level's depth in the ground state, and the screening part is positive where the hole is screened less well than in the reference. Satellites, vibrations and surfaces are left out.", "The level's depth is from the crystal's own cell, and the screening part from two runs of the supercell with the same settings, with the hole and without. There the hole's atom is a species of its own, and the others may have softer PAW files.", "The reference was calculated at its measured structure.", "The remaining notes are on the crystal's structure and ground state.", "In our tests on oxides, the gap in r²SCAN with a U missed measured ones by 0.5 eV on average, and was about as often too wide as too narrow.", "r²SCAN+U can choose the wrong magnetic order, or give one to a crystal that really has none."], "caution": "The crystal's structure or ground state is in some doubt; see the notes after the results.", "values": {"binding_energy_from_the_valence_band_top_eV": 932.16, "binding_energy_shift_eV": -0.54, "initial_state_part_eV": -1.19, "screening_part_eV": 0.65, "counted_from": "the valence band's top", "reference_counted_from": "the Fermi level"}, "structure": {"cell": {"a": 5.617, "b": 2.895, "c": 5.87, "beta": 103.99}, "sites": [["Cu", "2a", 0, 0, 0], ["Mn", "2d", 0, 0.5, 0.5], ["O", "4i", 0.0937, 0, 0.3197]], "relaxed_in": "r²SCAN+U (U = 1.7 eV on Mn)", "starting_structure": "a calculated one from the Materials Project"}, "ground_state": {"method": "r²SCAN+U", "program": "our DFT code", "energy_above_hull_meV_per_atom": 0, "magnetic_order": "antiferromagnetic"}, "notes_on_the_results": {"notes": ["The spins were started in the crystal's antiferromagnetic order, but without its U. The reference, copper, is calculated with no moments allowed, so any shift includes what the moments themselves do.", "The remaining notes are on the crystal's structure and ground state.", "In its magnetic order, a distortion strains the crystal by up to 0.3%, which is averaged out in the structure that is given."]}, "run_times": {"this_property": ["Our DFT code, PBEsol+U DFPT permittivity and Born charges with their ground state (8 atoms, 330 k-points, further k-points of its own for the field's response, spin-polarised): 61 s on 16 vCPUs (AMD EPYC).", "pydefect, image-charge correction: 2 s on 4 vCPUs (AMD EPYC).", "Its runs, timed or not, include those on its reference."]}}